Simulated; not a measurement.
{"formula": "MnGaMoO6", "space_group": "P4_2nm", "property": "refractive index and optical absorption", "method": {"name": "r²SCAN+U by independent particles, moved to HSE06's gap, without excitons, local fields, phonons or spin–orbit coupling", "program": "dft", "known_error": "We have no test on magnets, and in our tests on 54 other crystals with direct gaps over 1.2 eV, it missed the refractive index measured below the gap by 3% on average."}, "notes": ["In a magnet one shift for all transitions is crude, and those within an ion's own shell, which colour many such crystals, are missing.", "The onsets share the error of HSE06's gap. In our tests on 44 magnetic insulators of 3d metals, HSE06 missed the measured gap, mostly an edge of absorption, by 0.7 eV on average, and was usually too wide.", "Coordinates of k are in the reciprocal axes of the conventional cell.", "The remaining notes are on the crystal's structure and ground state.", "The gap in r²SCAN+U may be too narrow, but a U on Mo or W can also open a gap in a crystal that is really a metal.", "r²SCAN+U can choose the wrong magnetic order, or give one to a crystal that really has none."], "caution": "Some of these results are doubtful; see the notes after them.", "structure": {"cell": {"a": 4.508, "c": 8.978}, "sites": [["Mn", "2a", 0, 0, 0], ["Ga", "2a", 0, 0, 0.334], ["Mo", "2a", 0, 0, 0.6672], ["O", "4c", 0.1918, 0.1918, 0.8383], ["O", "4c", 0.1959, 0.1959, 0.1632], ["O", "4c", 0.2002, 0.2002, 0.4995]], "relaxed_in": "r²SCAN+U (U = 1.7 eV on Mn and 2.7 eV on Mo)", "starting_structure": "a calculated one from the Alexandria database"}, "values": {"refractive_index_at_long_wavelengths": 2.75, "electronic_permittivity": 7.59, "refractive_index_at_589_nm": 3.27, "refractive_index_at_589_nm_by_polarisation": {"across c": 3.18, "along c": 3.43}, "birefringence_at_long_wavelengths": 0.214, "birefringence_at_589_nm": 0.244, "abbe_number": null, "onset_of_direct_absorption_at_1_per_μm_eV": 1.57, "onset_above_band_gap_eV": 0.33, "onset_of_direct_absorption_at_10_per_μm_eV": 2.13, "direct_absorption_at_589_nm_per_μm": 9.3, "efficiency_of_an_ideal_solar_cell_0.5_μm_thick_by_direct_absorption_percent": 26.5}, "ground_state": {"method": "r²SCAN+U", "program": "dft", "energy_above_hull_meV_per_atom": 39, "magnetic_order": "ferromagnetic"}, "notes_on_the_results": {"notes": ["Every transition is moved up by 0.26 eV, which makes the least direct gap 1.24 eV, as in HSE06. That is also its band gap.", "The transition across r²SCAN+U's least direct gap, at a point near k = (0.5, 0.32, 0.5), is weak: its Kane energy 2|p|²/m is 0.05 eV, as a mean over polarisations (0.04 across c and 0.05 along c). The first transition at that point whose mean Kane energy is 1 eV or more lies 2.75 eV higher.", "Direct absorption that is under 1 per μm, but can still matter in a thick piece, begins at the least direct gap of 1.24 eV.", "Some polarisation reaches 1 per μm at 1.33 eV, and at 1.68 eV all of them do, a spread of 0.35 eV. By axis, it is first reached at 1.68 eV across c and 1.33 eV along c.", "Up to 8 eV, the mean ε₂, smoothed by 0.1 eV, has peaks of 4.1 at 2.3 eV and 9.7 at 4.0 eV.", "Light of 589 nm lies above the direct gap, so the index there is the real part of a complex one, which we haven't tested and which can change fast with the wavelength. The mean index doesn't rise from 656 nm to 486, where it is 3.19 and 2.94, so it has no Abbe number.", "Sunlight (AM1.5G) offers 38.1 mA/cm² above the band gap of 1.24 eV, of which a film 500 nm thick on a mirror, with no reflection at its front, absorbs 30.7. With only the radiative loss of a perfect absorber with that gap, a film's efficiency would be 26.5%.", "HSE06 can hold up moments and open a false gap in a compound of a 4d or 5d metal that is really a metal, as many ruthenates and molybdates are.", "The remaining notes are on the crystal's structure and ground state.", "The gap depends on the magnetic order: on the k-points of the final runs in r²SCAN+U, an order with opposed spins at +1.6 meV per Mn or Mo atom has a gap about 0.5 eV wider than the given order's."]}, "run_times": {"this_property": ["HSE06 single point with band energies, 2 runs (18 atoms, 75 k-points, bands at 9 k-points, spin-polarised): 71 to 84 s each on 16 vCPUs (AMD EPYC).", "PBEsol+U single point, 2 runs (18 atoms, 18 k-points, spin-polarised): 9 to 12 s each on 4 vCPUs (AMD EPYC).", "PBEsol+U search for the lowest filling of the orbitals (18 atoms, 18 k-points, spin-polarised, light settings): 40 s on 4 vCPUs (AMD EPYC).", "r²SCAN+U single point with independent-particle optics (18 atoms, 256 k-points, 147 bands, k·p interpolation between the k-points, spin-polarised): 62 s on 16 vCPUs (AMD EPYC).", "r²SCAN+U single point with independent-particle optics (18 atoms, 256 k-points, 1 k-point for the optics, 43 empty bands, spin-polarised): 43 s on 16 vCPUs (AMD EPYC).", "Together these used 73 vCPU-minutes."]}}